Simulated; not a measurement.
{"formula": "C10H17NO", "space_group": "P-1", "property": "relaxed structure and formation energy", "method": {"name": "r²SCAN+rVV10", "program": "dft", "known_error": "On molecular and organic crystals with hydrogen in our tests, none with a Hubbard U, it put 14 formation energies 0.1 eV per atom below their measured enthalpies, and made volumes 5% too small, on average. Its competing phases and elements may have used any of our builds. Put on one zero, their energies agreed within 0.13 meV per atom in nine of ten, but about one magnetic run in fifty ended in another state."}, "notes": ["The hull is built from a list of measured and predicted phases of these elements, in the same method. Most of those were relaxed by a learned potential and then loosely by DFT, which in a few left the potential's cell as it was.", "The formation energy leaves out zero-point energy, which matters with so much hydrogen.", "The cohesive energy is relative to free atoms, and not to free molecules.", "An organic compound can lie far above the hull and still keep, since its bonds change only over high barriers.", "The groups are judged by their atoms' distances, and leave out bonds to metals.", "A label such as C1 counts that element's sites, in the structure's order.", "The formation energy is relative to graphite, H₂ molecules, O₂ molecules and N₂ molecules.", "Our list of phases has no other structure of this formula, so none was compared.", "In a crystal of molecules, the gap in r²SCAN+rVV10 was typically 35 to 45% narrower than by G₀W₀ in our tests."], "structure": {"cell": {"a": 7.562, "b": 7.456, "c": 8.779, "alpha": 80.22, "beta": 75.27, "gamma": 70.3}, "sites": [["C", "2i", 0.0031, 0.0662, 0.2604], ["C", "2i", 0.0492, 0.3879, 0.2562], ["C", "2i", 0.1364, 0.5468, 0.6645], ["C", "2i", 0.1364, 0.1905, 0.193], ["C", "2i", 0.1681, 0.2096, 0.0118], ["C", "2i", 0.1667, 0.5138, 0.2302], ["C", "2i", 0.2068, 0.8258, 0.7381], ["C", "2i", 0.2325, 0.3535, 0.6037], ["C", "2i", 0.2736, 0.6609, 0.6356], ["C", "2i", 0.3291, 0.0833, 0.2418], ["H", "2i", 0.0185, 0.0093, 0.3817], ["H", "2i", 0.0311, 0.2633, 0.9743], ["H", "2i", 0.0543, 0.9431, 0.1906], ["H", "2i", 0.1369, 0.2749, 0.5982], ["H", "2i", 0.1185, 0.6335, 0.3023], ["H", "2i", 0.2269, 0.7702, 0.8585], ["H", "2i", 0.247, 0.0695, 0.9678], ["H", "2i", 0.2489, 0.3084, 0.9559], ["H", "2i", 0.2951, 0.9212, 0.694], ["H", "2i", 0.2976, 0.7137, 0.5093], ["H", "2i", 0.332, 0.2649, 0.6785], ["H", "2i", 0.3206, 0.3675, 0.4852], ["H", "2i", 0.3127, 0.0757, 0.37], ["H", "2i", 0.4131, 0.5626, 0.6536], ["H", "2i", 0.3785, 0.9375, 0.2077], ["H", "2i", 0.439, 0.1516, 0.1852], ["H", "2i", 0.5142, 0.6169, 0.0395], ["O", "2i", 0.4033, 0.641, 0.1307], ["N", "2i", 0.3244, 0.4972, 0.1269]], "relaxed_in": "r²SCAN+rVV10", "before_relaxation": {"source": "a measured one from the Crystallography Open Database", "space_group": "P-1", "cell": {"a": 7.567, "b": 7.721, "c": 9.307, "alpha": 81.21, "beta": 76.59, "gamma": 71.38}, "sites": [["C", "2i", 0.0152, 0.0707, 0.2658], ["C", "2i", 0.0554, 0.3851, 0.2492], ["C", "2i", 0.1258, 0.5552, 0.6758], ["C", "2i", 0.1424, 0.193, 0.1938], ["C", "2i", 0.1662, 0.2033, 0.025], ["C", "2i", 0.1698, 0.5119, 0.2207], ["C", "2i", 0.1923, 0.8358, 0.7335], ["C", "2i", 0.2169, 0.3678, 0.6177], ["C", "2i", 0.2602, 0.6703, 0.6444], ["C", "2i", 0.337, 0.0991, 0.2373], ["H", "2i", 0.0324, 0.0324, 0.3671], ["H", "2i", 0.0439, 0.2542, 0.9978], ["H", "2i", 0.0555, 0.9615, 0.2128], ["H", "2i", 0.1196, 0.3182, 0.6075], ["H", "2i", 0.134, 0.616, 0.274], ["H", "2i", 0.2115, 0.7976, 0.8344], ["H", "2i", 0.2242, 0.0824, 0.9922], ["H", "2i", 0.2455, 0.2799, 0.9792], ["H", "2i", 0.265, 0.9207, 0.6903], ["H", "2i", 0.2788, 0.7118, 0.5398], ["H", "2i", 0.2907, 0.2878, 0.6859], ["H", "2i", 0.2981, 0.3786, 0.5229], ["H", "2i", 0.3219, 0.0877, 0.3433], ["H", "2i", 0.3825, 0.5943, 0.6653], ["H", "2i", 0.3892, 0.9795, 0.2013], ["H", "2i", 0.4215, 0.1715, 0.1945], ["H", "2i", 0.491, 0.626, 0.05], ["O", "2i", 0.3963, 0.6435, 0.1235], ["N", "2i", 0.321, 0.4983, 0.1231]]}}, "values": {"formation_energy_eV_per_atom": -0.132, "energy_above_hull_meV_per_atom": 164, "cohesive_energy_eV_per_atom": 4.42, "band_gap_eV": 3.39, "gap_is_direct": false, "least_direct_gap_eV": 3.42, "density_g_per_cm3": 1.24, "volume_Å3_per_atom": 7.74, "magnetic_order": "none", "covalent_groups_of_non_metals_per_formula_unit": {"C10H17NO": 1}, "dimensions_of_bonding": 0, "is_polar": false, "nearest_neighbours_Å": {"H–O": 0.99, "C–H": 1.09, "C–N": 1.28, "C–C": 1.36}, "neighbours": {"C1, C7 and C9": "2 H at 1.09 to 1.10 Å (105 to 107° apart) and 2 C at 1.50 to 1.54 Å (C–C–C 110 to 114°)", "C2 and C3": "3 C at 1.36 to 1.53 Å", "C4": "4 C (1 at 1.53 and 3 at 1.54 Å)", "C5, C8 and C10": "3 H at 1.09 to 1.10 Å and 1 C at 1.50 to 1.54 Å", "C6": "1 H at 1.09 Å, 1 N at 1.28 Å and 1 C at 1.45 Å (N–C–C 125°)", "H1, H2, H3, H4, H5, H6, H7, H8, H9, H10, H11, H12, H13, H14, H15 and H16": "1 C at 1.09 to 1.10 Å", "H17": "1 O at 0.99 Å, facing 1 N at 1.78 Å (O–H···N 158°)", "O": "1 H at 0.99 Å and 1 N at 1.40 Å", "N": "1 C at 1.28 Å and 1 O at 1.40 Å (C–N–O 112°)"}, "lowest_mixture_of_other_formulas": [{"formula": "CH4", "space_group": "I-43m", "share_of_atoms": 0.517, "formation_energy_eV_per_atom": -0.258, "structure_is_from": "the Materials Project"}, {"formula": "NH3·H2O", "space_group": "Pbca", "share_of_atoms": 0.241, "formation_energy_eV_per_atom": -0.675}, {"formula": "C", "share_of_atoms": 0.241}], "energy_above_that_mixture_meV_per_atom": 164}, "measured": ["Measured at 296 K: a = 7.567 Å, b = 7.721 Å, c = 9.307 Å, α = 81.21°, β = 76.59° and γ = 71.38° (Parthasarathy et al., Acta Crystallographica E, 2011; COD 2232138). The relaxed volume is 10.1% smaller. In the measured cell, the relaxed fractional coordinates put every atom but H within 0.18 Å of its measured place, and every H within 0.37 Å. A measured place of H is often rough, above all where it was found with X-rays, which hardly see H and put it too near the atom that it is bonded to."], "notes_on_the_results": {"notes": ["DFT reaches this structure both by itself and after a learned potential has taken the relaxation's first steps. No distortion of lower symmetry was looked for, except any that an order of spins or orbitals brings, so the crystal may be unstable against one.", "Its volume ends 10% smaller than in the measured structure from which it began. The calculation leaves out thermal and zero-point expansion.", "The strongest bonds, judged by their lengths, form separate C₁₀H₁₇ON groups, and the shortest contact between those is H–N at 1.78 Å. Between atoms other than H it is O–N at 2.72 Å.", "No moments survive from a start with parallel spins.", "The band gap is indirect, from the zone-boundary point k = (0.5, 0.5, 0.5) to a point near k = (0.28, −0.32, 0.03). The least direct gap lies at a point near k = (0.33, −0.33, 0.08). Here k is in the reciprocal axes of the conventional cell."]}, "run_times": {"relaxation_and_ground_state": ["The learned potential PET-MAD, first guess at the structure, which DFT may not use (58 atoms): 36 s on 4 vCPUs (AMD EPYC).", "r²SCAN+rVV10 single point, 2 runs (58 atoms, 3×3×3 k-mesh, spin-polarised): 8 to 17 s each on 16 vCPUs.", "r²SCAN+rVV10 relaxation, 5 runs (58 atoms): from 9 s (18 k-points, 7 steps) to 35 s (3×3×3 k-mesh, 15 steps) on 16 vCPUs, summing to 98 s.", "r²SCAN+rVV10 single point with band energies, 2 runs (58 atoms, 3×3×3 k-mesh): 11 s (bands at 94 k-points) and 11 s (bands at 23 k-points) on 16 vCPUs.", "Together these used 41 vCPU-minutes."]}}